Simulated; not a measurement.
{"material": "amorphous Mg₅₇W₃₀Ta₁₃", "family": "amorphous metals", "design": {"base": "Mg", "second": "W", "second_percent": 30, "third": "Ta", "third_percent": 13, "fourth": null, "fourth_percent": 0}, "nominal_atomic_percent": {"Mg": 57.0, "Ta": 13.0, "W": 30.0}, "method": "One cell of this glass, which learned potentials quenched from the melt and DFT then relaxed. One cell's values scatter about the glass's. So fast a quench leaves more disorder than a real glass has, and the composition may really crystallise or unmix. VASP then calculated the cells in r²SCAN at one k-point, without spin. A cell counts as relaxed if no force is over 0.15 eV/Å. For the moduli, our DFT code relaxed the atoms of this cell further, to a tolerance of 0.01 eV/Å, in r²SCAN at one k-point, at VASP's volume and with spin treated as in VASP. No atom moved by more than 0.04 Å. Our DFT code then relaxed the atoms again under each of six strains, at ±1%. A cell gives no moduli if an atom then moves by over 0.15 Å. One k-point is coarse for a metal, so a finer mesh could move the moduli either way. The moduli are Voigt's averages, an upper bound. Neighbours are counted within the mean of their solid-angle shells, and their means are over the atoms. The mean bond length averages each kind of bond's median. The formation energy is from the elements' crystals and molecules, whose runs had their own cutoff and k-meshes, with no correction.", "check_against_measurements": {"summary": "Against measurements on amorphous metals, this method's mean error, and its root-mean-square error in a change, were: density 3% high and 9% (31 cases); Young's modulus 9% low and 17% (58 cases, and 2 with no value). Over amorphous materials of all sorts, they were 1% high and 2% for 50 bond lengths, and 1% high and 13% for 53 coordination numbers. No formation energy or thermal conductivity was compared. Magnetisations were compared almost only for alloys rich in Fe, Co and Ni. The spins start parallel, so a dilute alloy can keep a moment here and really be no ferromagnet, as Co₄₅Y₅₅ did, with 0.12 T. Moduli for which DFT relaxed the atoms under strain, as here, weren't compared with measurements. In those that were, a learned potential proposed how the atoms shift, which relaxes them less fully, and so gives stiffer values. So this record's method is probably further below measured moduli, on average, than that comparison shows.", "properties": {"density": {"bar": "missed, with an error in a change of 9%, against a bar of 5.5% and 80% for predicting no change", "least_change_taken_as_resolved": "10%"}, "Young's modulus": {"bar": "unchecked", "least_change_taken_as_resolved": "22%"}}}, "caution": "Some of these results are doubtful; see the notes after them.", "atoms_in_the_cell": {"Mg": 59, "Ta": 14, "W": 31}, "density_g_per_cm3": 7.772, "youngs_modulus_gpa": 69.504, "mean_coordination": 12.462, "mean_bond_length_angstrom": 3.039, "formation_energy_ev_per_atom": 0.329, "bulk_modulus_gpa": 66.646, "shear_modulus_gpa": 26.205, "failures": [], "structure_from_the_learned_potential": {"cubic_cell_side_angstrom": 12.822, "positions_angstrom": {"Mg": [[1.996, 12.035, 7.879], [12.526, 11.424, 5.555], [10.491, 1.523, 0.755], [8.258, 6.738, 6.368], [7.745, 12.684, 6.64], [10.255, 7.929, 1.271], [5.967, 3.232, 9.839], [10.825, 2.966, 3.386], [8.98, 1.793, 8.719], [9.193, 11.212, 4.332], [12.246, 3.814, 5.67], [10.174, 11.083, 1.027], [9.462, 3.388, 11.361], [3.852, 1.672, 5.562], [7.602, 4.688, 4.299], [11.25, 6.334, 7.115], [10.758, 1.041, 6.104], [11.32, 4.679, 0.883], [2.718, 11.49, 5.14], [5.464, 5.04, 2.357], [12.569, 2.145, 11.353], [7.362, 9.687, 6.386], [9.361, 3.738, 6.369], [10.817, 8.162, 9.411], [8.624, 5.081, 8.937], [10.329, 9.161, 6.504], [9.069, 6.629, 11.491], [11.757, 8.969, 3.809], [6.785, 10.015, 1.772], [6.777, 4.729, 12.333], [5.734, 2.167, 2.932], [10.6, 5.975, 3.728], [5.071, 11.349, 7.264], [5.758, 12.052, 4.114], [12.263, 8.083, 11.94], [4.433, 9.232, 5.138], [6.689, 0.026, 9.56], [9.202, 10.979, 8.732], [8.407, 3.555, 1.65], [0.11, 9.855, 1.211], [0.957, 8.773, 6.366], [11.77, 0.295, 8.834], [7.515, 6.819, 1.584], [11.841, 5.487, 10.828], [11.392, 0.017, 3.138], [1.36, 2.269, 7.706], [6.946, 1.677, 12.464], [9.041, 9.732, 11.365], [8.365, 1.589, 4.317], [8.334, 8.311, 3.868], [12.688, 10.227, 8.566], [0.994, 1.452, 4.585], [11.517, 3.523, 8.595], [11.804, 11.084, 11.226], [6.472, 2.56, 6.817], [9.325, 0.044, 11.3], [7.95, 0.016, 1.834], [1.547, 12.717, 10.657], [4.215, 1.042, 8.503]], "Ta": [[0.558, 6.424, 4.811], [1.097, 7.456, 9.106], [0.558, 6.937, 1.896], [2.448, 1.314, 0.444], [1.381, 3.964, 12.813], [2.67, 8.527, 0.738], [3.247, 6.716, 6.31], [1.909, 6.579, 11.67], [3.248, 9.29, 8.274], [3.001, 2.506, 10.62], [1.459, 4.448, 9.833], [6.252, 9.801, 9.734], [1.794, 9.71, 10.961], [6.252, 6.503, 10.054]], "W": [[5.723, 6.796, 4.783], [4.499, 0.408, 11.652], [4.0, 8.163, 10.584], [1.265, 11.856, 2.765], [4.9, 6.885, 0.046], [2.952, 5.572, 1.216], [6.648, 11.533, 12.039], [5.595, 7.872, 7.656], [4.809, 4.426, 5.094], [7.998, 8.063, 8.86], [5.114, 12.493, 1.224], [3.058, 3.343, 2.823], [1.116, 5.355, 7.351], [4.332, 3.204, 0.252], [3.246, 0.619, 2.9], [3.521, 6.265, 8.905], [0.354, 2.085, 1.831], [0.653, 4.45, 2.951], [3.954, 11.217, 10.086], [3.591, 10.529, 2.496], [3.087, 6.382, 3.68], [6.738, 8.372, 11.98], [1.892, 8.751, 3.58], [4.032, 4.942, 11.177], [4.798, 7.952, 2.522], [2.52, 11.406, 0.145], [0.127, 12.637, 0.564], [5.884, 5.29, 7.365], [4.711, 9.995, 12.495], [3.752, 3.904, 7.859], [2.231, 4.102, 5.371]]}}, "structure_relaxed_by_dft": {"cubic_cell_side_angstrom": 12.735, "positions_angstrom": {"Mg": [[1.981, 11.985, 7.849], [12.402, 11.361, 5.541], [10.452, 1.558, 0.736], [8.265, 6.707, 6.291], [7.648, 12.589, 6.63], [10.157, 7.912, 1.226], [6.014, 3.272, 9.676], [10.719, 2.992, 3.298], [8.85, 1.798, 8.674], [9.121, 11.162, 4.326], [12.111, 3.771, 5.572], [10.101, 11.006, 1.008], [9.378, 3.392, 11.264], [3.778, 1.667, 5.529], [7.568, 4.669, 4.27], [11.152, 6.297, 7.016], [10.636, 1.038, 6.094], [11.155, 4.78, 0.827], [2.681, 11.424, 5.129], [5.443, 5.026, 2.369], [12.498, 2.102, 11.259], [7.284, 9.572, 6.19], [9.238, 3.722, 6.353], [10.723, 8.071, 9.291], [8.614, 5.093, 8.857], [10.286, 9.115, 6.461], [9.02, 6.575, 11.407], [11.703, 8.984, 3.74], [6.828, 9.977, 1.858], [6.751, 4.699, 12.234], [5.665, 2.15, 2.988], [10.568, 5.962, 3.659], [5.054, 11.188, 7.254], [5.717, 12.016, 4.192], [12.116, 7.98, 11.808], [4.336, 9.151, 5.111], [6.636, 12.723, 9.562], [9.094, 10.881, 8.655], [8.268, 3.45, 1.621], [0.08, 9.747, 1.138], [0.995, 8.79, 6.275], [11.646, 0.27, 8.812], [7.516, 6.724, 1.613], [11.787, 5.412, 10.655], [11.23, 0.046, 3.139], [1.359, 2.243, 7.656], [6.896, 1.659, 12.298], [9.033, 9.636, 11.239], [8.322, 1.576, 4.285], [8.39, 8.235, 3.82], [12.57, 10.156, 8.494], [0.955, 1.347, 4.635], [11.428, 3.464, 8.489], [11.73, 10.993, 11.142], [6.399, 2.563, 6.684], [9.29, 0.027, 11.252], [7.967, 0.067, 1.795], [1.53, 12.595, 10.635], [4.271, 1.036, 8.399]], "Ta": [[0.6, 6.362, 4.816], [1.053, 7.437, 9.006], [0.57, 6.856, 1.795], [2.424, 1.323, 0.451], [1.295, 3.95, 0.026], [2.657, 8.452, 0.772], [3.215, 6.677, 6.282], [1.876, 6.536, 11.596], [3.135, 9.249, 8.31], [3.05, 2.409, 10.568], [1.541, 4.399, 9.741], [6.209, 9.7, 9.74], [1.784, 9.621, 10.851], [6.213, 6.421, 9.97]], "W": [[5.766, 6.837, 4.741], [4.454, 0.313, 11.648], [4.015, 8.099, 10.571], [1.146, 11.713, 2.798], [4.903, 6.811, 0.07], [2.982, 5.459, 1.14], [6.663, 11.449, 12.045], [5.567, 7.81, 7.545], [4.677, 4.519, 5.041], [7.91, 8.022, 8.748], [5.155, 12.401, 1.284], [3.023, 3.327, 2.889], [1.052, 5.312, 7.306], [4.308, 3.231, 0.324], [3.204, 0.538, 2.868], [3.482, 6.242, 8.873], [0.355, 1.997, 1.877], [0.617, 4.443, 2.848], [3.947, 11.166, 10.029], [3.669, 10.483, 2.532], [3.058, 6.393, 3.609], [6.756, 8.304, 11.979], [1.858, 8.816, 3.478], [4.025, 4.861, 11.081], [4.827, 7.973, 2.498], [2.514, 11.331, 0.265], [0.098, 12.51, 0.592], [5.89, 5.284, 7.313], [4.714, 9.925, 12.489], [3.767, 3.897, 7.806], [2.146, 4.051, 5.338]]}}, "notes_on_the_results": {"known_limit": "A later test found that the cells of amorphous Mg₅₇W₃₀Ta₁₃ have partly unmixed. On average, Mg is 86% of the atoms in a cell's richer half and 32% in the other, where a random mix would give about 66% and 48%. The means over the cells may therefore depend on their size, and needn't be a uniform film's."}, "run_times": ["tight r²SCAN relaxation in our DFT code, 6 runs (96 to 104 atoms): 26 to 68 s each on 16 vCPUs (AMD EPYC, Intel Xeon).", "r²SCAN relaxations in our DFT code at a strain of each sign, 26 runs (96 to 104 atoms): 46 to 271 s each on 16 vCPUs (AMD EPYC, Intel Xeon)."]}